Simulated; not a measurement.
{"formula": "Y3NiSi3", "space_group": "Imm2", "property": "a calculation that gave no result", "of": {"calculation": "magnetocrystalline anisotropy", "settings": {"functional": "r2SCAN", "self-consistent": false}}, "method": {"name": "magnetocrystalline anisotropy, for the crystal as relaxed in r²SCAN", "program": "dft"}, "caution": "The crystal's structure or ground state is in some doubt; see the notes after the results.", "structure": {"cell": {"a": 3.928, "b": 4.15, "c": 17.479}, "sites": [["Y", "2a", 0, 0, 0], ["Y", "2a", 0, 0, 0.3665], ["Y", "2b", 0, 0.5, 0.6793], ["Ni", "2b", 0, 0.5, 0.1147], ["Si", "2a", 0, 0, 0.5452], ["Si", "2a", 0, 0, 0.8248], ["Si", "2b", 0, 0.5, 0.2405]], "relaxed_in": "r²SCAN", "starting_structure": "a calculated one from the Materials Project"}, "ground_state": {"method": "r²SCAN", "program": "dft", "energy_above_hull_meV_per_atom": 52, "magnetic_order": "ferromagnetic", "kind_of_order_is_decided_in_this_method": false}, "notes_on_the_results": {"notes": ["The anisotropy is not settled, since the spins' response to spin–orbit coupling could not be solved.", "The remaining notes are on the crystal's structure and ground state.", "The crystal lies 52 meV per atom above another structure of this formula, one from our own calculations in space group C2/m.", "The magnetic order is undecided, since the lowest states are too close to rank with confidence. DFT often gives a metal weak moments that the real one lacks, so this one's may not be real."]}, "run_times": {"this_calculation": ["r²SCAN single point with force-theorem magnetic anisotropy, stopped by an error (7 atoms, 405 k-points, spin-polarised): 2.1 min on 16 vCPUs (Intel Xeon)."]}}